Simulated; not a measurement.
{"formula": "TaMo2B2", "space_group": "P4/mbm", "property": "surface energy and work function", "of": {"face": "(2 0 1)", "termination": "B, with Mo at 0.15 Å beneath it as cut"}, "method": {"name": "r²SCAN on a slab", "program": "dft", "known_error": "In our r²SCAN tests, work functions were 0.2 eV too low on average and up to 0.7 (37 faces of 16 crystals), and five elements' mean surface energies within 21% of measurement; compounds' are untested."}, "notes": ["The surface stress is rough: in our test on one face of a metal, it went from 0.8 to 1.9 N/m with the mesh and the thickness.", "The cut breaks 22.4 Mo–B (2.38 to 2.44 Å), 18.7 Mo–Mo (3.00 to 3.18 Å), 14.9 Ta–Mo (2.75 Å), 7.5 Ta–B (2.47 Å) and 3.7 Ta–Ta (3.17 Å) bonds per nm², for the two new faces together.", "The slab is bare and stoichiometric. A learned potential (PET-OMat) chose its cut and starting positions, from which r²SCAN relaxed it. A reconstruction may have been missed, and no other thickness was tried.", "The values leave out spin–orbit coupling."], "values": {"surface_energy_J_per_m2": 2.67, "work_function_eV": 4.53, "tensile_surface_stress_averaged_over_directions_N_per_m": 4.0, "outer_atoms_move_out_from_slab_middle_A": {"B": -0.14}}, "structure": {"cell": {"a": 6.093, "c": 3.172}, "sites": [["Ta", "2a", 0, 0, 0], ["Mo", "4h", 0.1741, 0.6741, 0.5], ["B", "4g", 0.3894, 0.8894, 0]], "relaxed_in": "r²SCAN", "starting_structure": "a calculated one from the Materials Project", "slab": {"atoms": 50, "thickness_A": 11.0, "surface_cell": {"a": 6.09, "b": 8.8, "gamma": 90.0}}}, "ground_state": {"method": "r²SCAN", "program": "dft", "energy_above_hull_meV_per_atom": 97, "magnetic_order": "none"}, "run_times": {"this_property": ["The learned potential PET-OMat, first guess at the structure, which DFT may not use (10 atoms): 7 s on 4 vCPUs (AMD EPYC).", "The learned potential PET-OMat, screening and relaxations of candidate slabs, 3 runs (at most 112 atoms): from 52 s (1 face) to 2.1 min (11 faces) on 16 vCPUs, summing to 4.0 min.", "r²SCAN relaxation in a fixed cell, 3 runs (cell with vacuum, 6 steps): from 40 s (30 atoms, 72 k-points) to 48 s (50 atoms, 30 k-points) on 16 vCPUs (AMD EPYC), summing to 2.2 min.", "r²SCAN single point, 6 runs: from 14 s (10 atoms, 1,782 k-points) to 44 s (50 atoms, 63 k-points, cell with vacuum) on 16 vCPUs (AMD EPYC), summing to 2.8 min.", "Together these used 2.4 vCPU-hours.", "These runs were for 3 cuts of its faces together."]}}